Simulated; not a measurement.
{"formula": "Y2OTe2", "space_group": "C2/m", "property": "Bader charges", "method": {"name": "r²SCAN+rVV10, with Bader's analysis of the density", "program": "our DFT code", "known_error": "In our tests on over 100 crystals, our DFT code's and VASP's mean charges of an element differed by 0.01 e in the median, and by about 0.3 e at most, in perchlorates, where our DFT code's match a calculation with all the electrons."}, "notes": ["Sites are numbered by element in the order of the structure's list, and are given only where an element's atoms differ by 0.05 e or more.", "A Bader charge is not an oxidation state: in a salt it's usually smaller, and in an alloy it also counts how the atoms share the space.", "Our own script averages the atoms' charges, and gives any maximum of the density on a bond between two like atoms of a non-metal or metalloid to those atoms.", "The values leave out spin–orbit coupling.", "The remaining notes are on the crystal's structure and ground state.", "With spin–orbit coupling a gap in r²SCAN+rVV10 is usually too narrow, so it needn't be nearer the real one than the gap without."], "caution": "The crystal's structure or ground state is in some doubt; see the notes after the results.", "structure": {"cell": {"a": 13.166, "b": 3.944, "c": 11.267, "beta": 123.5}, "sites": [["Y", "4i", 0.0279, 0, 0.1724], ["Y", "4i", 0.1864, 0, 0.5724], ["O", "4i", 0.2117, 0, 0.3872], ["Te", "4i", 0.335, 0, 0.9106], ["Te", "4i", 0.4707, 0, 0.3326]], "relaxed_in": "r²SCAN+rVV10", "starting_structure": "a calculated one from the Alexandria database"}, "values": {"mean_charges_e": {"Y": 1.97, "O": -1.45, "Te": -1.24}, "charges_of_unlike_sites_e": {"Y1": 1.87, "Y2": 2.06, "Te1": -1.22, "Te2": -1.27}, "mean_basin_volumes_Å3": {"Y": 15.0, "O": 13.9, "Te": 39.1}}, "ground_state": {"method": "r²SCAN+rVV10", "program": "our DFT code", "energy_above_hull_meV_per_atom": 102, "magnetic_order": "none"}, "notes_on_the_results": {"notes": ["The remaining notes are on the crystal's structure and ground state.", "In r²SCAN+rVV10, a gap as narrow as this crystal's is often half the real one, or less."]}, "run_times": {"this_property": ["Our DFT code, r²SCAN+rVV10 single point with Bader charges (10 atoms, 160 k-points): 10 s on 16 vCPUs (AMD EPYC)."]}}